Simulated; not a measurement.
{"formula": "CdZnS2", "space_group": "Pmc2_1", "property": "point defect", "of": {"defect": "In on Cd's site"}, "method": {"name": "r²SCAN supercell at one k-point, searched from several starting structures in PBEsol, corrected for its size, and set against HSE06's band edges", "program": "VASP 6.6.1, with our DFT code for the band edges and the permittivity, and pydefect 0.10.1 for the correction", "known_error": "Twenty donors' levels were 0.15 eV from measured ones on average, but the seven deeper than 0.1 eV were 0.4 off and the worst 1.4; formation energies were 0.5 eV off for Schottky and Frenkel pairs, nearly all in halides, and a like calculation of neutral oxygen vacancies was 0.8 eV off."}, "notes": ["Charges from +1 to −1 were calculated, in a supercell of 48 atoms whose images lie 9.5 Å apart. There, at one mean-value k-point, away from Γ, VASP relaxed eleven defect structures with PBEsol, and then, with r²SCAN, the best at each charge that the defect held. A relaxation stops, often at its first step in the second functional, once it is predicted to gain under 4 meV more in the first or 8 meV in the second, and that gain is counted. One that runs out of steps may have up to 50 meV left. The size correction (after Kumagai and Oba) uses a static permittivity of 8.6 to 9.1 by axis.", "The remaining notes are on the crystal's structure and ground state.", "The gap in r²SCAN is typically 20 to 30% too narrow, by our tests."], "caution": "Some of these results are doubtful; see the notes after them.", "values": {"host_band_gap_eV": 2.62, "stable_charges": [1, 0], "further_charges_may_be_stable": true, "transition_levels": [{"charges": "+1/0", "above_valence_band_eV": null, "below_conduction_band_eV": null}], "formation_energy_with_fermi_level_at_valence_band_top_eV": {"+1": -1.61, "0": null, "-1": 3.79}, "formation_energy_with_fermi_level_in_mid_gap_eV": -0.3, "growth_for_these_energies": {"favours_the_defect": "most", "chemical_potentials_from_elements_at_0_K_eV": {"In": 0.0, "Cd": -0.21}, "in_equilibrium_with": ["the phases into which the crystal would decompose, in its place", "solid CdS from the Materials Project", "solid InS from the Materials Project"]}, "unpaired_electrons": {"+1": 0, "0": 1}}, "structure": {"cell": {"a": 3.951, "b": 6.937, "c": 6.516}, "sites": [["Cd", "2a", 0, 0.1718, 0], ["Zn", "2b", 0.5, 0.338, 0.4961], ["S", "2a", 0, 0.1803, 0.3903], ["S", "2b", 0.5, 0.3533, 0.8548]], "relaxed_in": "r²SCAN", "starting_structure": "a calculated one from the Alexandria database"}, "ground_state": {"method": "r²SCAN", "program": "our DFT code", "energy_above_hull_meV_per_atom": 13, "magnetic_order": "none"}, "notes_on_the_results": {"notes": ["Aligned by the mean electrostatic potential, HSE06's valence-band top lies 0.42 eV below r²SCAN's, and its conduction-band bottom 0.20 eV above r²SCAN's, whose gap is 2.00 eV with the supercell's settings. Unless it is said below, a deep level stays put while those edges move, so its depth changes by that edge's shift.", "It isn't known whether the defect can turn negative.", "At a charge of +1, it has 4 S at 2.49 Å, where Cd had 4 S at 2.54 Å. At a charge of 0 the defect has the localised electron. 38% of its orbital is on one In, with 47% in all on four S nearby. The In's 4 bonds to S, of 2.49 Å, lengthen by between 0.15 and 0.18 Å.", "At a charge of −1 it or the atoms near it can rearrange, but the best such structure that was found misses being stable by 0.35 eV where it comes nearest: it has 4 S at 2.77 to 3.04 Å, where Cd had 4 S at 2.54 Å, and lies 0.3 Å off the site, and one S atom has moved 0.8 Å away from the defect's site.", "These energies put the crystal 13 meV per atom above its competing phases of other formulas, which is within the functional's error, so it is taken as level with them, which narrows the chemical potentials' range or fixes them.", "The following capture's numbers are only for information, and aren't settled, since the energy of one of its two charges isn't. At a charge of 0 the defect can capture a hole from the valence-band top, which frees 2.43 eV. The atoms then move, by 2.8 amu^½ Å in mass-weighted distance, and give 0.70 eV to phonons, so the emission peaks at 1.73 eV. Of that relaxation, 0.13 eV is the correction for the cell's size, mostly for the ions' polarisation beyond it. The motion and its forces are only those within the cell. By the forces that set off that motion, the phonons' mean energy is 31 meV, and so the Huang–Rhys factor is 23. That makes the band 0.35 eV wide at half its height in the cold, and 0.47 eV at 300 K. The two states' parabolas cross 1.1 eV up, which is the classical barrier to capture without light. Any error in HSE06's gap passes into these energies.", "At a charge of 0 the electron is loosely trapped. In our tests such ones came out up to 1.1 eV deeper than in HSE06, so that charge's energy and levels aren't settled.", "These numbers aren't settled, and are only for information. With the Fermi level at the valence-band top, the formation energy came out at 0.82 eV at a charge of 0. A localised carrier's energy is from an orbital of the distorted cell without it, and moves with its band edge from r²SCAN to HSE06. Counted from the valence-band top, the runs put the level (+1/0) at 2.43 eV.", "With the Fermi level less than 1.61 eV above the valence-band top its energy is below zero, so it would form until it had pushed the Fermi level back.", "Only the nearest neighbours are listed, so longer bonds may be left out. HSE06 often makes so wide a gap too narrow, by a few tenths of an eV or, in the widest, by over 2 eV, so levels may lie further from one edge or both than is given, and one just inside the true gap may be missed. The edges' error also passes into the formation energies of charged states, and of those with a shallow or localised carrier.", "Another form of this crystal is 5 meV per atom lower, so this one may be unstable to a distortion that this supercell can't hold."]}, "run_times": {"this_property": ["Our DFT code, r²SCAN single point (8 atoms, 54 k-points): 10 s on 4 vCPUs (AMD EPYC).", "Our DFT code, HSE06 single point (8 atoms, 54 k-points): 39 s on 16 vCPUs (AMD EPYC).", "Our DFT code, r²SCAN single point with band energies (8 atoms, 108 k-points, bands at 4 k-points): 12 s on 4 vCPUs (AMD EPYC).", "Our DFT code, r²SCAN DFPT Γ-point phonons, permittivity and Born charges with their ground state (8 atoms, 90 k-points, further k-points of its own for the field's response): 36 s on 16 vCPUs (AMD EPYC).", "pydefect, finite-size charge corrections, 16 runs: 2 to 4 s each on 4 vCPUs (Intel Xeon), summing to 37 s.", "Its runs, timed or not, include those on the perfect crystal, and any on an element, but not those behind its hull of competing phases."]}}